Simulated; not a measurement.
{"formula": "MgTiO3", "space_group": "R-3", "property": "relaxed structure and ground state", "method": {"name": "PBEsol", "program": "VASP 6.6.1", "in_general": "The crystal is relaxed with density functional theory in VASP, a plane-wave PAW code, using PBEsol, a GGA functional, with spin. DFT starts from a learned potential's guess (PET-MAD or PET-OMat) where that lies near the starting structure, and from the starting structure too where the guess goes far. A few collinear magnetic orders are tried wherever a moment survives, and the relaxation keeps the starting symmetry unless such an order lowers it. All this is at 0 K, for perfectly ordered crystals, without zero-point energy, spin–orbit coupling, a Hubbard U or long-range dispersion forces. VASP gives the energies, forces and stresses, and our own optimiser moves the atoms and the cell, with the stress corrected for the finite cutoff."}, "structure": {"cell": {"a": 5.051, "c": 13.863}, "sites": [["Mg", "6c", 0, 0, 0.1449], ["Ti", "6c", 0, 0, 0.3558], ["O", "18f", 0.0177, 0.3728, 0.9201]], "relaxed_in": "PBEsol", "starting_structure": "a measured one from the Crystallography Open Database", "before_relaxation": {"space_group": "R-3", "cell": {"a": 5.054, "c": 13.898}, "sites": [["Mg", "6c", 0, 0, 0.1444], ["Ti", "6c", 0, 0, 0.355], ["O", "18f", 0.0174, 0.3726, 0.9203]]}}, "values": {"volume_Å3_per_atom": 10.21, "density_g_per_cm3": 3.91, "formation_energy_eV_per_atom": -3.042, "band_gap_eV": 3.63, "least_direct_gap_eV": 3.65, "magnetic_order": "none"}, "measured": ["Measured at an unlisted temperature: a = 5.054 Å and c = 13.898 Å (Yamanaka, American Mineralogist, 2005; COD 9003758). The relaxed volume is 0.4% smaller. In the measured cell, the relaxed fractional coordinates put every atom within 0.02 Å of its measured place."], "notes_on_the_results": {"notes": ["Relaxed MgTiO₃: space group R-3, 10 atoms in the primitive cell, 10.21 Å³ per atom, 3.91 g/cm³", "Neighbours: Mg has 6 O (3 at 2.05 and 3 at 2.15 Å) [MgO₆ octahedron, angles 77 to 102°]. Ti has 6 O (3 at 1.86 and 3 at 2.10 Å) [TiO₆ octahedron, uneven bonds, angles 79 to 103°]. O has 2 Ti at 1.86 and 2.10 Å and 2 Mg at 2.05 and 2.15 Å. The shortest Mg–Ti distance is 2.92 Å, Mg–Mg 2.98 Å and Ti–Ti 2.98 Å.", "Formation energy: −3.042 eV per atom, from hcp Mg (space group P6_3/mmc), ω-Ti (space group P6/mmm; PBEsol puts this form 14 meV per atom lower than hcp Ti) and O₂ molecules.", "Magnetism: no moments survive from a start with parallel spins.", "Band gap (PBEsol): 3.63 eV, indirect, from a point near k = (0.43, −0.41, 0.35) to a point near k = (0.17, 0.33, 0.46). At their nearest, the two edges' k-points lie 0.23 Å⁻¹ apart. The least direct gap is 3.65 eV, at a point near k = (0.02, 0.43, 0.33). Here k is in the reciprocal axes of the conventional cell."]}, "run_times": {"this_calculation": ["VASP, PBEsol single point, 2 runs (10 atoms): 28 s (4×4×4 k-mesh, spin-polarised, light settings) and 40 s (6×6×6 k-mesh) on 16 vCPUs.", "The learned potential PET-OMat, finite-difference Hessian to precondition DFT's relaxation (10 atoms): 6 s on 4 vCPUs (AMD EPYC).", "VASP, PBEsol relaxation (10 atoms, 4×4×4 k-mesh, 3 steps): 46 s on 16 vCPUs (AMD EPYC).", "VASP, PBEsol single point with band energies (10 atoms, 98 k-points, bands at 173 k-points): 98 s on 16 vCPUs (AMD EPYC).", "Together these used 57 vCPU-minutes."]}}